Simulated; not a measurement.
{"formula": "Sc2Si2O7", "space_group": "Fd-3m", "property": "point defect", "of": {"defect": "O vacancy", "site": ["O", "48f", 0.4261, 0.125, 0.125]}, "method": {"name": "HSE06 supercell at one k-point, with the atoms held where r²SCAN left them after a search in PBEsol, and corrected for its size", "program": "VASP 6.6.1, with our DFT code for the band gap and the permittivities, and pydefect 0.10.1 for the correction", "known_error": "Seven anion vacancies' levels were 0.5 eV from measured ones on average."}, "notes": ["The remaining notes are on the crystal's structure and ground state.", "The measured crystal that matches it was made under high pressure, and may be only metastable at normal pressure.", "A real form can lie above another if it is made at high pressure or temperature. DFT can also misrank two forms, as r²SCAN puts rutile above anatase, and hcp Co above bcc.", "The gap in r²SCAN is typically 20 to 30% too narrow, by our tests."], "caution": "Some of these results are doubtful; see the notes after them.", "structure": {"origin_choice": 2, "cell": {"a": 9.286}, "sites": [["Sc", "16c", 0, 0, 0], ["Si", "16d", 0.5, 0.5, 0.5], ["O", "8a", 0.125, 0.125, 0.125], ["O", "48f", 0.4261, 0.125, 0.125]], "relaxed_in": "r²SCAN", "starting_structure": "a measured one from the Crystallography Open Database"}, "values": {"host_band_gap_eV": 5.67, "stable_charges": [2, 0], "further_charges_may_be_stable": true, "transition_levels": [{"charges": "+2/0", "above_valence_band_eV": 4.13, "below_conduction_band_eV": 1.54}]}, "ground_state": {"method": "r²SCAN", "program": "our DFT code", "energy_above_hull_meV_per_atom": 68, "magnetic_order": "none"}, "notes_on_the_results": {"notes": ["Charges from +2 to 0 were calculated, in a supercell of 88 atoms whose images lie 9.3 Å apart. There, at one mean-value k-point, away from Γ, VASP relaxed eight defect structures with PBEsol, and then, with r²SCAN, the best at each charge that the defect held. A relaxation stops, often at its first step in the second functional, once it is predicted to gain under 4 meV more in the first or 8 meV in the second, and that gain is counted. One that runs out of steps may have up to 50 meV left. The size correction (after Kumagai and Oba) uses a static permittivity of 23. Of two sites it is on the one that is lowest at a charge of +2, by 3.26 eV in PBEsol. Its other charges were started only there, and on another site its levels may differ.", "VASP then ran HSE06 on three of the defect's structures and on the perfect cell, with the atoms held. Those are the states that were stable in r²SCAN or might become so, and the hybrid hasn't tested any other charge. The valence-band top is the perfect cell's highest level, moved by r²SCAN's step from its k-point to the true top, and the gap of 5.7 eV is HSE06's by our DFT code.", "As the Fermi level rises through the gap, the defect's charge goes from +2 to 0. (+2/0) lies 4.13 eV above the valence-band top and 1.54 eV below the conduction-band bottom. It takes more than one electron at once, but there the charge +1 lies 0.04 eV higher, so near that a negative U isn't shown. No negative state was found to be stable in the gap.", "Counting from the valence-band top, the study from r²SCAN's energies, in the same gap, has (+2/+1) at 4.07 eV; (+1/0) at 4.08 eV.", "At a charge of +2, its 2 nearest Si (at first 1.78 Å away) move about 0.25 Å outwards. At a charge of 0, its 2 nearest Si (at first 1.78 Å away) move about 0.1 Å inwards.", "No run was made at a negative charge, since the search stops where PBEsol shows no level of the defect's own for more electrons, so such a state isn't ruled out.", "HSE06 often makes so wide a gap too narrow, by a few tenths of an eV or, in the widest, by over 2 eV, so levels may lie further from one edge or both than is given, and one just inside the true gap may be missed.", "The remaining notes are on the crystal's structure and ground state.", "The crystal lies 68 meV per atom above another structure of this formula, a measured one (COD 1528085) in space group C2/m."]}, "run_times": {"this_property": ["Our DFT code, r²SCAN single point (22 atoms, 4×4×4 k-mesh): 7 s on 4 vCPUs (AMD EPYC).", "Our DFT code, HSE06 single point with band energies (22 atoms, 3×3×3 k-mesh, bands at 3 k-points): 28 s on 16 vCPUs (AMD EPYC).", "Our DFT code, r²SCAN single point with band energies (22 atoms, 5×5×5 k-mesh, bands at 4 k-points): 4 s on 4 vCPUs (Intel Xeon 6975P-C).", "Our DFT code, r²SCAN DFPT Γ-point phonons, permittivity and Born charges with their ground state (22 atoms, 4×4×4 k-mesh, further k-points of its own for the field's response): 33 s on 16 vCPUs (AMD EPYC).", "pydefect, finite-size charge corrections, 9 runs: 2 to 3 s each on 4 vCPUs (AMD EPYC), summing to 24 s.", "Its runs, timed or not, include those on the perfect crystal, and the semilocal search for the defect's structures."]}}